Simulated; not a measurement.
{"material": "HfO2 with Ca on 6.25% of the cation sites and compensating vacancies on 3.12% of the O sites, as a (111) film at +2% biaxial strain", "series": ["HfO2 with n Ca on cation sites and n anion vacancies, in a cell of 32 formula units, as a (111) film at +2% strain: the number n changes", "Fluorite oxides with 2 Ca on cation sites and 2 anion vacancies, in a cell of 32 formula units, as a (111) film at +2% strain: the host changes", "HfO2 with 2 X on cation sites and 2 anion vacancies, in a cell of 32 formula units, as a (111) film at +2% strain: the element X changes", "HfO2 with 2 Ca on cation sites and 2 anion vacancies, in a cell of 32 formula units, as a (111) film: the strain changes"], "method": "Plane-wave PAW DFT in our DFT code, with static nuclei, in a neutral periodic cell of 32 formula units, Hf30Ca2O62. Structures were searched with the learned potential PET-MAD, which also proposed the steps, and relaxed on r²SCAN+rVV10's forces at the k-point (¼, ¼, ¼). Values in r²SCAN, PBEsol and LDA are each relaxed again in that functional, on its own lattice, and HSE06's are single points on the r²SCAN+rVV10 structures. Energies, gaps and charges are taken on four k-points that include Γ, after a search for lower electronic states, which also tries spin in the main method, and in the others if the gap is narrow. A gap is between the last filled and the first empty level there, a defect's included. The smooth cutoff is centred at 570 eV, or 510 eV in HSE06. The film is a bulk cell with no surfaces, whose plane is held at this strain from the same composition's stress-free polar phase (positive is tensile). It can stretch and shear out of that plane. The polar phase's long axis is a, its polar and spacer layers alternate along b, and its polar axis is c. Space groups are those of the pure oxides. The starting state was tested for a plateau by relaxing its atoms further, towards 0.001 eV/Å, and then its cell if they moved, and any fall of over 0.5 meV per formula unit was kept. The reversed states and any minimum on a route weren't tested so. The cations are in one fixed quasi-random arrangement. Coordinations are Hoppe's effective ones, with their weighted bond lengths. The dopants' and vacancies' sites aren't searched again in the reversed state, so it can differ in energy. Uniform reversal is a climbing elastic band on which the rows of anions along c are held in step, as is the ions' net shift along a and b. The atoms are otherwise free. A barrier is its top over the starting state. That top wasn't tested for a second unstable direction, so a lower way may lie beside it. The polarisation is half the charge that a reversal moves along c, by Berry phases. Those phases, and the images' and the reversed state's energies, are at (¼, ¼, ¼). The steepest slope is the field along c at which the band's own path would run downhill throughout. Nothing is relaxed in a field, so it only estimates the intrinsic coercive field. Real films switch by nuclei and moving walls, at lower fields. The free path holds no atoms, and its barrier depends on the cell's size. It was searched with PET-MAD, on which its way between the saddles rests. The other methods have only the saddle that is highest in the main one.", "known_errors": ["The checks against measurements give mean differences, for r²SCAN+rVV10 unless another method is named. Our marks were set beforehand. A value's is in brackets, and changes between compositions or stresses have to be within 50% of their size, with 80% going the right way.", "The polarisation by the tetragonal route, against spontaneous ones inferred from Y-doped HfO2 films: 12% off on 3 values (mark 20%). This met our marks.", "That polarisation, against √3 times the remanent one of (111) HfO2 films with Ce, Y or Zr: 2.1 times as large on 5 values (mark 20%); the changes are 46% off; 2 of 2 go the right way. This missed our marks. A remanent value counts only the part of a film that is polar and switches.", "The steepest slope of a uniform reversal's energy against its polarisation, on the route where it's least, against the coercive fields along c of (111) HfO2 films with Ce, Y or Zr: 7.7 times as large on 5 values (mark 50%). This missed our marks. Films switch by nuclei and moving walls.", "Barriers have no measured values. Other dopants weren't checked, nor the effects of vacancies or strain.", "VASP's r²SCAN+rVV10 differs by 4% on 22 barriers (of 74 meV per formula unit on average).", "In undoped crystals, on 24 barriers (of 106 meV per formula unit on average), the differences from the RPA are 5% for r²SCAN+rVV10, 7% for r²SCAN, 5% for PBEsol, 9% for LDA and 12% for HSE06.", "The free path is searched twice, the second time harder, and the lower sound one is kept. ", "Our DFT code warns that the Berry phases' mesh is coarse, but 2×2×4 k-points changed 15 polarisations by 0.3% at most.", "Another quasi-random arrangement of the dopants changed 48 uniform barriers by 11% on average, and 37 meV per formula unit at most."], "doubts": ["Some of these results are doubtful; see the notes after them."], "starting_state": {"r²SCAN+rVV10": {"a_b_c_A": [5.279, 5.065, 5.117], "angles_deg": [91.4, 91.5, 91.4], "volume_per_cation_site_A3": 34.17, "by_element": {"Ca": {"coordination": 5.9, "bond_A": 2.322, "bader_charge_e": 1.59}, "Hf": {"coordination": 6.5, "bond_A": 2.132, "bader_charge_e": 2.73}, "O": {"coordination": 3.3, "bond_A": 2.138, "bader_charge_e": -1.37}}, "mean_anion_shifts_from_fluorite_A": {"tetragonal_along_a": 0.342, "polar_along_c": 0.243, "antipolar_along_c": 0.249}, "mean_stress_in_the_plane_GPa": 6.2}, "gap_eV": {"r²SCAN+rVV10": 4.06, "HSE06": 5.21}}, "uniform_reversal": {"by the tetragonal structure": {"motion": "The threefold oxygens go back through their fluorite sites, and the same layers end polar.", "barrier_meV_per_formula_unit": {"r²SCAN+rVV10": 39.4, "r²SCAN": 37.5, "PBEsol": 35.6, "LDA": 35.4, "HSE06": 38.0}, "polarisation_uC_per_cm2": {"r²SCAN+rVV10": 38.7, "r²SCAN": 36.8, "PBEsol": 39.2, "LDA": 41.3}, "steepest_slope_as_a_field_there_and_back_MV_per_cm": {"r²SCAN+rVV10": [10.1, 5.7], "r²SCAN": [10.0, 5.5], "PBEsol": [9.9, 6.0], "LDA": [10.6, 6.4]}, "reversed_state's_energy_meV_per_formula_unit": {"r²SCAN+rVV10": 33.4, "r²SCAN": 31.9, "PBEsol": 29.3, "LDA": 30.2}, "r²SCAN+rVV10": {"tetragonal_minimum": "a distorted one, in which only 40% of the Hf and Zr that could have eight bonds keep them", "polarisation_normal_to_the_film_uC_per_cm2": 21.9, "anions'_mean_travel_against_the_cations_A": 0.438, "effective_charge_of_an_anion_over_that_travel_e": -1.94, "images": {"charge_switched_uC_per_cm2": [0.0, 6.0, 12.8, 20.1, 27.4, 37.0, 44.5, 48.3, 53.4, 59.5, 65.7, 71.9, 77.3], "energy_meV_per_formula_unit": [0.0, 6.8, 11.7, 17.6, 21.6, 14.7, 8.4, 12.9, 23.6, 34.9, 39.4, 36.4, 33.4], "largest_force_left_eV_per_A": 0.05}}, "top": {"r²SCAN+rVV10": {"a_b_c_A": [5.26, 5.078, 5.096], "angles_deg": [91.5, 92.0, 91.5], "volume_per_cation_site_A3": 33.99, "by_element": {"Ca": {"coordination": 6.2, "bond_A": 2.303, "bader_charge_e": 1.58}, "Hf": {"coordination": 6.3, "bond_A": 2.124, "bader_charge_e": 2.73}, "O": {"coordination": 3.2, "bond_A": 2.132, "bader_charge_e": -1.37}}, "mean_anion_shifts_from_fluorite_A": {"tetragonal_along_a": 0.304, "polar_along_c": -0.126, "antipolar_along_c": -0.126}, "mean_stress_in_the_plane_GPa": 3.5}, "gap_eV": {"r²SCAN+rVV10": 4.19, "HSE06": 5.33}}}, "with the layers changing roles": {"motion": "The spacer layers turn polar as the polar ones turn into spacers. Halfway is the Pbcn structure, or the tetragonal one where the antipolar shift vanishes.", "barrier_meV_per_formula_unit": {"r²SCAN+rVV10": 44.9, "r²SCAN": 40.0, "PBEsol": 41.8, "HSE06": 42.9}, "polarisation_uC_per_cm2": {"r²SCAN+rVV10": 38.9, "r²SCAN": 36.6, "PBEsol": 38.6, "LDA": 40.8}, "steepest_slope_as_a_field_there_and_back_MV_per_cm": {"r²SCAN+rVV10": [7.9, 5.5], "r²SCAN": [7.5, 5.5], "PBEsol": [7.4, 5.0], "LDA": [7.3, 4.2]}, "reversed_state's_energy_meV_per_formula_unit": {"r²SCAN+rVV10": 30.4, "r²SCAN": 27.1, "PBEsol": 29.5, "LDA": 34.0}, "antipolar_shift_near_halfway_A": {"r²SCAN+rVV10": 0.14, "r²SCAN": 0.15, "PBEsol": 0.14, "LDA": 0.07}, "r²SCAN+rVV10": {"polarisation_normal_to_the_film_uC_per_cm2": 22.0, "anions'_mean_travel_against_the_cations_A": 0.439, "effective_charge_of_an_anion_over_that_travel_e": -1.95, "images": {"charge_switched_uC_per_cm2": [0.0, 1.2, 0.1, 3.5, 6.5, 10.6, 16.6, 26.4, 37.2, 48.9, 58.5, 69.6, 77.8], "energy_meV_per_formula_unit": [0.0, 0.6, 0.0, 2.2, 6.5, 13.3, 22.3, 29.2, 35.2, 41.2, 44.8, 36.9, 30.4], "largest_force_left_eV_per_A": 0.07}}, "top": {"r²SCAN+rVV10": {"a_b_c_A": [5.243, 5.106, 5.078], "angles_deg": [91.4, 92.4, 91.4], "volume_per_cation_site_A3": 33.93, "by_element": {"Ca": {"coordination": 6.1, "bond_A": 2.313, "bader_charge_e": 1.58}, "Hf": {"coordination": 6.2, "bond_A": 2.117, "bader_charge_e": 2.73}, "O": {"coordination": 3.2, "bond_A": 2.125, "bader_charge_e": -1.37}}, "mean_anion_shifts_from_fluorite_A": {"tetragonal_along_a": 0.311, "polar_along_c": -0.081, "antipolar_along_c": 0.156}, "mean_stress_in_the_plane_GPa": 1.9}, "gap_eV": {"r²SCAN+rVV10": 4.37, "HSE06": 5.5}}}, "across the cation planes": {"motion": "The threefold oxygens go on through a plane of cations, by the Pbcm structure. That moves charge the opposite way to the other two routes.", "barrier_meV_per_formula_unit": {"r²SCAN+rVV10": 160.4, "r²SCAN": 167.8, "PBEsol": 156.8, "LDA": 159.4, "HSE06": 181.3}, "polarisation_uC_per_cm2": {"r²SCAN+rVV10": 67.9, "r²SCAN": 69.1, "PBEsol": 67.6, "LDA": 67.3}, "steepest_slope_as_a_field_there_and_back_MV_per_cm": {"r²SCAN+rVV10": [20.8, 19.2], "r²SCAN": [21.2, 19.8], "PBEsol": [21.0, 19.4], "LDA": [22.0, 20.3]}, "reversed_state's_energy_meV_per_formula_unit": {"r²SCAN+rVV10": -1.1, "r²SCAN": -1.7, "PBEsol": -1.7, "LDA": -1.1}, "r²SCAN+rVV10": {"polarisation_normal_to_the_film_uC_per_cm2": 38.5, "anions'_mean_travel_against_the_cations_A": 0.747, "effective_charge_of_an_anion_over_that_travel_e": -2.0, "images": {"charge_switched_uC_per_cm2": [0.0, 7.3, 17.4, 30.2, 45.3, 62.4, 83.3, 101.8, 116.7, 128.1, 135.8], "energy_meV_per_formula_unit": [0.0, 9.2, 47.1, 102.0, 145.6, 160.1, 145.9, 105.6, 49.3, 9.2, -1.1], "largest_force_left_eV_per_A": 0.05}}, "top": {"r²SCAN+rVV10": {"a_b_c_A": [5.318, 5.01, 5.067], "angles_deg": [92.7, 91.6, 91.5], "volume_per_cation_site_A3": 33.69, "by_element": {"Ca": {"coordination": 5.2, "bond_A": 2.304, "bader_charge_e": 1.59}, "Hf": {"coordination": 6.1, "bond_A": 2.121, "bader_charge_e": 2.71}, "O": {"coordination": 3.1, "bond_A": 2.118, "bader_charge_e": -1.36}}, "mean_anion_shifts_from_fluorite_A": {"tetragonal_along_a": 0.329, "polar_along_c": 0.58, "antipolar_along_c": 0.575}, "mean_stress_in_the_plane_GPa": 6.0}, "gap_eV": {"r²SCAN+rVV10": 3.91, "HSE06": 4.98}}}}, "easiest_uniform_route": {"r²SCAN+rVV10": "by the tetragonal structure", "r²SCAN": "by the tetragonal structure", "PBEsol": "by the tetragonal structure", "LDA": "by the tetragonal structure", "HSE06": "by the tetragonal structure"}, "lowest_free_path_found": {"search": "PET-MAD relaxed 14 paths, towards 3 reversed states. The one that was kept, by its r²SCAN+rVV10 top, began as the route across the cation planes, taken by single rows of oxygen. It has 10 high summits in PET-MAD, of which r²SCAN+rVV10 refined 1.", "barrier_meV_per_formula_unit": {"r²SCAN+rVV10": 28.2, "r²SCAN": 24.3, "PBEsol": 19.7, "LDA": 24.4, "HSE06": 29.1}, "PET-MAD": {"deepest_well_on_the_way_under_both_polar_states_meV_per_formula_unit": 38}, "r²SCAN+rVV10": {"barrier_eV_per_cell": 0.9, "barrier_over_the_lowest_uniform_one": 0.72, "rows_of_oxygen_at_the_top": {"under a fifth of the way": 0, "on their way": 6, "over four fifths of the way": 2}}, "top": {"r²SCAN+rVV10": {"a_b_c_A": [5.307, 5.017, 5.127], "angles_deg": [91.9, 91.1, 91.6], "volume_per_cation_site_A3": 34.09, "by_element": {"Ca": {"coordination": 5.8, "bond_A": 2.304, "bader_charge_e": 1.58}, "Hf": {"coordination": 6.5, "bond_A": 2.125, "bader_charge_e": 2.72}, "O": {"coordination": 3.3, "bond_A": 2.129, "bader_charge_e": -1.36}}, "mean_anion_shifts_from_fluorite_A": {"tetragonal_along_a": 0.275, "polar_along_c": 0.731, "antipolar_along_c": 0.725}, "mean_stress_in_the_plane_GPa": 2.5}, "gap_eV": {"r²SCAN+rVV10": 4.08, "HSE06": 5.24}}}, "changes": {"from": "HfO2 with Ca on 6.25% of the cation sites and compensating vacancies on 3.12% of the O sites, as a (111) film at 0% biaxial strain", "the barrier to uniform reversal by the tetragonal structure, in meV per formula unit": {"r²SCAN+rVV10": -18.9, "r²SCAN": -17.4, "PBEsol": -16.5, "LDA": -19.0, "HSE06": -12.4, "methods_agree_on_the_sign": "yes"}, "the barrier to uniform reversal with the layers changing roles, in meV per formula unit": {"r²SCAN+rVV10": -23.9, "r²SCAN": -27.7, "PBEsol": -23.2, "HSE06": -22.0, "methods_agree_on_the_sign": "yes"}, "the barrier to uniform reversal across the cation planes, in meV per formula unit": {"r²SCAN+rVV10": 3.3, "r²SCAN": 2.1, "PBEsol": 0.7, "LDA": 2.2, "HSE06": 3.3, "methods_agree_on_the_sign": "too close to tell"}, "the barrier on the lowest free path found, in meV per formula unit": {"r²SCAN+rVV10": 0.2, "r²SCAN": -8.6, "PBEsol": -9.5, "LDA": -3.3, "HSE06": -7.1, "methods_agree_on_the_sign": "too close to tell"}, "the polarisation that reverses by the tetragonal structure, in μC/cm²": {"r²SCAN+rVV10": -6.0, "r²SCAN": -6.6, "PBEsol": -6.0, "LDA": -6.0, "methods_agree_on_the_sign": "yes"}, "the polarisation that reverses across the cation planes, in μC/cm²": {"r²SCAN+rVV10": 3.1, "r²SCAN": 3.5, "PBEsol": 3.1, "LDA": 2.9, "methods_agree_on_the_sign": "yes"}}, "r²SCAN+rVV10_structure_at_the_top_by_the_tetragonal_structure": {"cell_A": [[10.518, -0.092, -0.183], [-0.173, 10.154, -0.183], [-0.173, -0.092, 10.19]], "fractional_positions": {"Ca": "0.9889 0.0052 0.0294; 0.2519 0.5052 0.2810", "Hf": "0.9929 0.0032 0.5332; 0.0185 0.2402 0.2744; 0.0064 0.2527 0.7762; 0.9871 0.5112 0.0345; 0.9937 0.4907 0.5150; 0.0154 0.7465 0.2823; 0.0239 0.7260 0.7655; 0.2484 0.9949 0.2702; 0.2549 0.9939 0.7670; 0.2255 0.2288 0.0109; 0.2384 0.2451 0.5291; 0.2664 0.5063 0.7858; 0.2314 0.7435 0.0332; 0.2440 0.7384 0.5282; 0.4801 0.0139 0.0231; 0.4820 0.0147 0.5205; 0.5060 0.2491 0.2802; 0.5071 0.2629 0.7732; 0.5012 0.5269 0.0238; 0.4908 0.5159 0.5268; 0.5118 0.7458 0.2792; 0.5276 0.7590 0.7711; 0.7530 0.0113 0.2674; 0.7419 0.0166 0.7556; 0.7368 0.2391 0.0218; 0.7436 0.2441 0.5165; 0.7550 0.5008 0.2716; 0.7630 0.5064 0.7678; 0.7394 0.7490 0.0317; 0.7556 0.7496 0.5163", "O": "0.1411 0.1236 0.1542; 0.1005 0.1011 0.3957; 0.1434 0.1124 0.6464; 0.1030 0.1205 0.8912; 0.0934 0.3614 0.1192; 0.1519 0.3520 0.3900; 0.0796 0.3509 0.6236; 0.1700 0.3561 0.8676; 0.1285 0.6217 0.1470; 0.1038 0.6194 0.4103; 0.1502 0.6128 0.6576; 0.1132 0.6071 0.9006; 0.0990 0.8627 0.1489; 0.1754 0.8533 0.3825; 0.0944 0.8576 0.6312; 0.1521 0.8581 0.8796; 0.3834 0.1645 0.1375; 0.3497 0.1368 0.3970; 0.3922 0.1416 0.6478; 0.3468 0.1283 0.8936; 0.4188 0.3912 0.3790; 0.3368 0.3944 0.6326; 0.4123 0.3926 0.8942; 0.3891 0.6296 0.1487; 0.3729 0.6546 0.4105; 0.4006 0.6396 0.6591; 0.3611 0.6434 0.9066; 0.3286 0.9093 0.1038; 0.4237 0.9076 0.3498; 0.3378 0.8989 0.6092; 0.4237 0.9002 0.8546; 0.6306 0.1160 0.1434; 0.6048 0.1129 0.3936; 0.6356 0.1340 0.6408; 0.5952 0.1230 0.8912; 0.5635 0.3712 0.1297; 0.6696 0.3519 0.3682; 0.5879 0.3791 0.6315; 0.6701 0.3639 0.8726; 0.6421 0.6233 0.1543; 0.6115 0.6126 0.4016; 0.6561 0.6352 0.6510; 0.6140 0.6220 0.8974; 0.5729 0.8538 0.1056; 0.6730 0.8528 0.3626; 0.5944 0.8789 0.6205; 0.6911 0.8641 0.8685; 0.8736 0.1547 0.1545; 0.8562 0.1254 0.4032; 0.8883 0.1330 0.6467; 0.8453 0.1328 0.8904; 0.8233 0.4061 0.1067; 0.9108 0.3863 0.3608; 0.8346 0.3902 0.6198; 0.9208 0.4054 0.8666; 0.8868 0.6424 0.1517; 0.8558 0.6241 0.4004; 0.9027 0.6239 0.6420; 0.8682 0.6601 0.8949; 0.8298 0.8965 0.1268; 0.9140 0.8761 0.3925; 0.8500 0.8845 0.6498"}}, "notes_on_the_results": {"doubts": ["In PET-MAD the free path passes through a structure 38 meV per formula unit below both polar states. The barrier that is given counts from the start, and the climb out of that structure is larger."]}, "run_times": ["tighter r²SCAN+rVV10 relaxations of the phases in our DFT code, 6 runs (94 atoms): 60 to 148 s each on 8 vCPUs (AMD EPYC 9755, Intel Xeon).", "one route's r²SCAN+rVV10 relaxations and elastic bands in our DFT code, with starts and steps from PET-MAD, 4 runs (94 atoms): 682 to 1,843 s each on 8 vCPUs (AMD EPYC 9755).", "a search for paths with PET-MAD, and its r²SCAN+rVV10 saddles in our DFT code, 2 runs (94 atoms): 915 to 1,884 s each on 16 vCPUs (AMD EPYC 9755, Intel Xeon 6975P-C).", "r²SCAN+rVV10 single points in our DFT code, with a search for lower electronic states and Bader charges (94 atoms): 2,627 s on 8 vCPUs (AMD EPYC 9755).", "the phases, bands and saddle relaxed again in r²SCAN, in our DFT code, with steps from PET-MAD (94 atoms): 2,048 s on 8 vCPUs (AMD EPYC 9755).", "tighter r²SCAN relaxations of the phases in our DFT code (94 atoms): 341 s on 8 vCPUs (AMD EPYC 9755).", "r²SCAN single points in our DFT code, with a search for lower electronic states (94 atoms): 1,070 s on 8 vCPUs (AMD EPYC 9755).", "the phases, bands and saddle relaxed again in PBEsol, in our DFT code, with steps from PET-MAD (94 atoms): 1,481 s on 8 vCPUs (AMD EPYC 9755).", "tighter PBEsol relaxations of the phases in our DFT code (94 atoms): 331 s on 8 vCPUs (AMD EPYC 9755).", "PBEsol single points in our DFT code, with a search for lower electronic states (94 atoms): 264 s on 8 vCPUs (AMD EPYC 9755).", "the phases, bands and saddle relaxed again in LDA, in our DFT code, with steps from PET-MAD (94 atoms): 2,236 s on 8 vCPUs (AMD EPYC 9755).", "tighter LDA relaxations of the phases in our DFT code (94 atoms): 346 s on 8 vCPUs (AMD EPYC 9755).", "LDA single points in our DFT code, with a search for lower electronic states (94 atoms): 252 s on 8 vCPUs (AMD EPYC 9755).", "HSE06 single points in our DFT code, with a search for lower electronic states (94 atoms): 77 s on one H100.", "r²SCAN+rVV10 single points in our DFT code, with a search for lower electronic states and Berry phases (94 atoms): 3,318 s on 8 vCPUs (AMD EPYC 9755).", "r²SCAN single points in our DFT code, with a search for lower electronic states and Berry phases (94 atoms): 2,942 s on 8 vCPUs (AMD EPYC 9755).", "PBEsol single points in our DFT code, with a search for lower electronic states and Berry phases (94 atoms): 671 s on 8 vCPUs (AMD EPYC 9755).", "LDA single points in our DFT code, with a search for lower electronic states and Berry phases (94 atoms): 854 s on 8 vCPUs (AMD EPYC 9755)."]}